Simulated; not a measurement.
{"formula": "Ca4As2O", "space_group": "I4/mmm", "property": "lattice thermal conductivity", "of": {"temperature_K": 600}, "method": {"name": "the phonons' Boltzmann equation with three-phonon, four-phonon and isotope scattering, and wave-like tunnelling between branches, on forces from r²SCAN", "program": "The DFT code, phono3py 4.13 and FourPhonon 1.3, with our own scripts for the force constants", "known_error": "In our tests near 300 K, some in PBEsol, crystals that were too anharmonic for this method or had imaginary modes came out at 0.3 to 4 times the measured value."}, "notes": ["The crystal is taken as perfectly ordered, and any mixing of its elements on one kind of site, as in a solid solution, would usually lower the conductivity, and greatly if their masses differ widely.", "An element's sites are numbered in the order in which the structure lists them.", "Wavevectors q are in the reciprocal axes of the conventional cell.", "The remaining notes are on the crystal's structure and ground state.", "The gap in r²SCAN is typically 20 to 30% too narrow, by our tests."], "caution": "Some of these results are doubtful; see the notes after them.", "structure": {"cell": {"a": 4.534, "c": 15.389}, "sites": [["Ca", "4c", 0, 0.5, 0], ["Ca", "4e", 0, 0, 0.1713], ["As", "4e", 0, 0, 0.363], ["O", "2a", 0, 0, 0]], "relaxed_in": "r²SCAN", "starting_structure": "a calculated one from the Materials Project"}, "values": {"conductivity_W_per_m_K": null}, "ground_state": {"method": "r²SCAN", "program": "dft", "energy_above_hull_meV_per_atom": 0, "magnetic_order": "none"}, "notes_on_the_results": {"notes": ["The conductivity isn't settled, since at 600 K the calculated widths of its phonons are on average 24.1% of their frequencies, counting none as over 100%, and we trust this perturbation theory only up to 8%. Without four-phonon scattering, whose calculated rates are unsure once they are so high, the mean width would be 6.9%. The fitted force constants give no imaginary phonon.", "The solution itself came to 1.05 W/(m K), as a mean over directions. That and the figures below may be far off, and count as no values. In our tests, crystals that were too anharmonic mostly came out at 0.4 to 0.9 times their measured conductivities, but CuI at 4 times. The force constants were fitted to the forces in 98 randomly displaced supercells, with Born charges found by perturbation theory with r²SCAN.", "By direction, the solution came to 1.11 W/(m K) in the plane of a and b, and 0.92 along c.", "The heat capacity is 1.79 MJ/(m³ K). In displacements as large as classical thermal motion's, the cubic forces are 21% of the harmonic ones. The strongest bonds set that figure, which says little of a loosely held atom. Over all the modes, most of which carry little heat, the phonons' widths are on average 24.1% of their frequencies, and would be 6.9% without four-phonon scattering. Four-phonon collisions make 35% of the scattering of those that carry the heat.", "Half of the heat is carried by phonons below 67 cm⁻¹, and nine tenths below 321, in a spectrum that reaches 488 and whose widest gap runs from 386 to 429. Half is carried by free paths of over 4.8 nm, in modes that hold 1.0% of the heat capacity. Half is carried by phonons that are faster than 3.2 km/s, and half by those that live longer than 1.4 ps. These medians follow whichever modes still carry the heat, so more scattering can raise them.", "By frequency, in steps of 50 cm⁻¹ from zero, the shares of the heat are 42, 20, 11, 5, 6, 4, 6 and 3%, with 4% above 400. By branch, counted from the lowest at each wavevector, the first 6 carry 17, 29, 13, 3, 1 and 2%, and the other 15 together 35%.", "These are the 8 modes with the largest shares of the heat on this mesh of 1,690 wavevectors, each with its number of equivalent wavevectors, its frequency, speed and lifetime, and their joint share: branch 3 at q = (1/13, 0, 1/5), ×8, 42 cm⁻¹, 5.7 km/s, 5.0 ps, 4.5%; branch 3 at q = (1/13, 0, 0), ×4, 35 cm⁻¹, 6.0 km/s, 6.4 ps, 4.0%; branch 2 at q = (0, 0, 1/5), ×2, 15 cm⁻¹, 3.4 km/s, 49 ps, 3.3%; branch 1 at q = (0, 0, 1/5), ×2, 15 cm⁻¹, 3.4 km/s, 49 ps, 3.3%; branch 1 at q = (1/13, 0, 1/5), ×8, 25 cm⁻¹, 3.4 km/s, 9.6 ps, 3.0%; branch 2 at q = (1/13, 0, 0), ×4, 20 cm⁻¹, 3.5 km/s, 13 ps, 2.8%; branch 1 at q = (1/13, 0, 0), ×4, 20 cm⁻¹, 3.5 km/s, 11 ps, 2.2%; branch 2 at q = (1/13, 1/13, 1/5), ×8, 35 cm⁻¹, 3.7 km/s, 6.3 ps, 2.1%. The modes nearest Γ also stand for the longer waves that the mesh misses, so their shares, and those of the lowest frequencies, depend on the mesh. The four-phonon rates are sampled at random, so the lifetime and share of a mode that is scattered mostly that way can be far off.", "It would be 79% higher without four-phonon scattering, the same with one isotope of each element, and the same by relaxation times. The rise without four-phonon scattering is more than those collisions' share suggests, partly since it rests on modes with little other scattering, which are sampled coarsely. Tunnelling between modes gives 30% of it, or 0.31 W/(m K), which is left out of the shares of the heat above. Our own correction for the longest sound waves, which phono3py's mesh samples poorly, gives 8% of the conductivity. In grains of 100 nm, whose walls scatter every phonon, it is 0.94 W/(m K), or 90% as much. Of the heat in those grains, tunnelling aside, half is carried below 83 cm⁻¹ and nine tenths below 330, and the lowest three branches carry 53%. With the bulk crystal's tunnelling, the conductivity within such a grain is 1.03 W/(m K) along a, 1.03 along b and 0.78 along c. Tunnelling isn't calculated again for the mean values without four-phonon scattering, with one isotope of each element and in grains, but is held at 0.31 W/(m K).", "By the fitted force constants, the lowest optical mode at Γ is 107 cm⁻¹, moving the atoms mostly perpendicular to c, with 97% of its kinetic energy on As; and the lowest mode of the waves that double the cell, at the zone-boundary point q = (0, 0, 1), is 56 cm⁻¹, moving the atoms mostly perpendicular to c, with 56% of its kinetic energy on As and 39% on Ca (31% on Ca1).", "At 600 K its phonons are strongly damped. Heat then also shifts their frequencies, which is left out, and can change the value by a third or more.", "A separate calculation of its harmonic spectrum, by frozen waves, found no imaginary mode at its own wavevectors."]}, "run_times": {"this_property": ["Drawing of randomly displaced supercells: 2 s on 4 vCPUs (AMD EPYC).", "r²SCAN single point, 90 runs: from 14 s (21 atoms, 12 k-points) to 44 s (35 atoms, 2×2×2 k-mesh) on 4 vCPUs (AMD EPYC), summing to 38 min.", "r²SCAN single point, 12 runs: from 11 s (21 atoms, 36 k-points) to 29 s (35 atoms, 3×3×3 k-mesh) on 16 vCPUs (AMD EPYC), summing to 3.2 min.", "r²SCAN DFPT permittivity and Born charges with their ground state (7 atoms, 100 k-points, 600-point k-mesh for the density and further k-points of its own for the field's response): 68 s on 4 vCPUs (AMD EPYC).", "phono3py and FourPhonon, phonon Boltzmann transport with three-phonon scattering and randomly sampled four-phonon processes, after a fit of force constants to given forces (7 atoms, 1,690 three-phonon q-points): 4.1 min on 16 vCPUs (AMD EPYC).", "Together these used 4.6 vCPU-hours."]}}